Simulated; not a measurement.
{"film": "Al3Sc", "face": "Al₃Sc(111)", "precursor": "Sc(Me-amd)3", "co_reactants": ["AlH3(N(CH3)3)"], "abbreviations": {"HMe-amd": "N,N'-dimethylacetamidine, C4H10N2", "Me-amd": "N,N'-dimethylacetamidinate, C4H9N2"}, "about": "A calculated cycle of thermal atomic layer deposition (ALD), in growth on one face of the film itself, so it says nothing of nucleation on another material. Its values are calculated, and use a measurement only where they say so. The precursor and the process may never have been tried, and volatility wasn't calculated. * marks an adsorbed species, (g) a gas and (s) a solid. Formulas show which atoms are joined, and no multiple bonds.", "caveat": "In rev-vdW-DF2's tests of this slab with Cl, CO and an adatom, a finer k-mesh than the energies' moved an energy of adsorption by up to 0.03 eV (2.3%), a wider cell (where the site was the same) by 0.04 eV (2.8%), and more held layers by 0.11 eV (7.6%), where the percentages are of those energies' mean size.", "series": ["Thermal ALD on Al₃Sc(111) with AlH3(N(CH3)3), in which the metal's precursor changes", "Thermal ALD on Al₃Sc(111) from Sc(Me-amd)3, in which the co-reactant changes", "Thermal ALD from Sc(Me-amd)3 and AlH3(N(CH3)3), in which the film or its face changes"], "conditions": "Sc(Me-amd)3 at 10 Pa for 2 s, then AlH3(N(CH3)3) at 100 Pa for 10 s, each followed by 5 s in vacuum.", "method": {"slab": "The slab was cut from the crystal at rev-vdW-DF2's lattice (a = 4.094 Å), and is 7.3 Å thick, with its lowest 50% of atoms held and Al and Sc outermost. In rev-vdW-DF2 it had the lowest surface energy of 9 endings of 5 low-index faces that aren't polar, each in its smallest cell, at chemical potentials midway between those of the film's equilibria with its two neighbouring solids.", "dft": "Plane-wave PAW DFT in our DFT code. Each adsorbed fragment and each step was calculated alone on a slab about 11 to 14 Å wide. Learned potentials proposed poses and paths, and rev-vdW-DF2 gave the structures and the adsorbates' harmonic vibrations. r²SCAN+rVV10, optB88-vdW and RPBE are single points on those. optB88-vdW is close kin to rev-vdW-DF2, so their agreement shows little. RPBE has no dispersion, and can leave a molecule unbound on those structures, which acts as a false barrier to its landing, so its kinetics means little for bulky precursors.", "network": "The steps were listed by rule: the loss of each ligand, the scissions of small fragments, chosen transfers of H and of ligands, and the ways to volatile products. A step outside that list may be faster. A metal complex or silane that any of our cycles doses is taken only in the pose in which it lands, even where a step makes it on the face. Some have a form that is lower by 0.2 to about 2 eV, so such a step can be far too slow. A larger ligand breaks down only by the one or two routes that a rough search with the learned potential PET-MAD found easiest, and takes H in one order. That choice matters: for one Ru precursor, adding other cycles' carbon fragments cut the growth 7 to 600 times, and the precursor's own deposition thousands of times. The co-reactant by itself runs on all this cycle's steps, which depend on the precursor's ligands, so its own deposit, and whether growth counts as self-limited, can differ greatly between cycles on one face.", "rates": "Harmonic transition-state theory, on the adsorbates' own modes less a saddle's lowest, with those under 50 cm⁻¹ raised to that, and ideal gases with their full entropy. There's no tunnelling, and equivalent paths count once. Diffusion and a molecule's landing in its adsorbed state are assumed to have no barrier. An atom joins or leaves a solid, with no barrier, as a bare adatom. On a flat face a lone one usually lies well above the solid, so the last ligand may leave more easily at a real step or island. A metal atom can also do so with one of the face's O, as at a kink, and in a further run with one halogen. Either can give etching, which may or may not be real. Where DFT's layers of a compound film's own elements, or of Al or Zn, gather into islands, atoms also pass straight between those and the solids, which can speed etching as well as growth, though a step's values are a lone adatom's. Other atoms first have to leave theirs.", "simulation": "Our own mean-field rate equations, with 15 sites a nm² and nothing fitted to measurements, ran from the clean face for up to 100 cycles. Residues can go on building up for thousands, so even a growth that isn't marked as still changing may later fall, or stop. By-products never return, one with a metal, Si or B but no C or H leaves no faster than its vapour pressure in that functional allows (where it isn't also a reactant, and the calculated solids and 100 Pa of O2 can make it up; RPBE's is often many powers of ten above the others', and can give false etching), and the face keeps its structure. In a cycle, residues stay on top and block the face, and a solid that their chemical potentials favour is only noted. The precursor was also run by itself, on the steps that all its cycles on this face share, and once more with its metal's carbides, nitrides, oxides and phosphides free to grow and one atomic layer of the film within reach. Any carbon of its own can also become graphite, with no barrier, in a third such run, and in no other. In those three its own O, and its N except on a nitride, are crowded as its other fragments are. No other solid has a surface of its own, so the model can miss the growth of an oxide that ends a real window. The cycles ended sooner only where they repeated exactly, or were very slow to integrate. Any others are marked as still changing if their deposit varied by over 5% plus 0.005 atoms a nm² in the last 30, unless they swing. A swing's mean can depend on the time steps. The metal and each calculated compound of the film's two elements can grow, with no barrier to nucleation or to mixing, though a bare metal atom reaches a compound only through its pure solid, and one atomic layer of the earlier film can react in each cycle, or in the whole of a reactant's run by itself. Many windows rest on that depth. Bare foreign adatoms that are under 1e-20 a site name no solid, unless the face also holds islands of them, or bare carbon chains.", "crowding": "A fragment's binding weakens as in DFT's layers of it, or of one with the same two or more atoms other than H, and steeply beyond the densest, which a small cell can make too sharp for a large ligand. Any other, and NH3, is raised by the layer's spreading pressure times its van der Waals footprint, and if it's volatile by at most its binding. Any attraction in DFT's layers is left out, unless single atoms gather into islands. A gas with a calculated vapour pressure counts as volatile above 1e-4 Pa, a sharp switch that can itself start or stop the growth. Only this cycle's own layers lend their curves, so another cycle on this face may crowd the same fragment differently. A molecule that may lie on top of the layer takes almost no room, so one that evaporates slowly can pile up past a layer. A metal complex's saddle is raised as its reactants are, and any other by the mean of its two sides. There are no hydrogen bonds between unlike species, so NH3 and H2O are hindered too much. In 5678 of our rev-vdW-DF2 calculations of a fragment or a saddle in a layer of another, made after this rule was chosen, the mean rise was 0.52 eV, and 0.80 eV by this rule, whose mean error was 0.50 eV (77% of the rises' mean size). 40% of those layers were of O, CO, Cl or F, and 75% on pure metals. A full layer can jam, since a step's products need their whole size in it, which can give a false lack of growth. Growth can be very sensitive to those sizes: making one residue 7% smaller cut one cycle's a hundredfold, and giving fragments that differ only in H their own sizes, in place of one, moved some onsets by over 200 K, in several functionals alike. The model also assumes that H crowds only H, that bare metal atoms crowd only each other, that a co-reactant's own O, N, halogen, Si, B, Al or Zn species crowd only each other (but for O beside a halide or oxide precursor), and that all the rest crowd each other. In DFT's layers those groups do crowd each other. The assumption stands in for a real layer's defects and for reactions on top of it, so the groups' amounts can add up to more than a real face holds. One further run has a single group. Where a layer was calculated in two cells, and its lone fragment binds more strongly in the wider one than in the narrower, that gain is left out, as is any smaller repulsion. Once off its Al, the alane's amine is crowded with the precursor's residues, on its own layer's curve, but is raised by at most its binding."}, "checks_against_measurements": ["This model missed our pass mark against published processes (70% of each outcome right, and temperatures within 50 K, better than guessing their median and 75% in order). So did an earlier version, whose cases guided its changes. It ran at its own doses, on flat faces, and is fitted to no case, but wasn't built blind to any. Growth counted, self-limited or not, at any temperature that the paper tried, unless one foreign solid stayed favoured. The figures are rev-vdW-DF2's. Its new cases are too few for a pass. Of 6 processes that grew the metal, it grew it in 3, but all of those are just old cases with one more dose. In 6 that grew an oxide or a nitride, it grew no metal, but nothing else either. For 7 precursors, its temperatures of decomposition were a mean 219 K from the published ones (42% of the absolute temperature; +162 K with its sign), or 120 K (23%; +40 K) if their carbon can become graphite, against 85 K for guessing their median. Many of the published ones are only upper bounds, and one is disputed. On the old cases, which are no test of the changes, it grew the metal in 19 of the 24 that did (RPBE in 4, and rev-vdW-DF2 in 2 if every adsorbate crowds every other), and wrongly in 3 of the 11 that didn't. It was off by 78 K (16%; +58 K) in 18 lowest reported temperatures of growth, against 47 K for guessing, and by 267 K (50%; +255 K) in 8 of decomposition, or 126 K (24%; +37 K) with graphite, against 86 K. Temperatures outside 50 to 650 °C count as those ends, and without graphite 9 of the 15 precursors didn't decompose below 650 °C. Most of the processes that grew the metal burn the ligands of Ru, Rh or Ir, and none confirms the model's growth from a chloride, or of a silicide or an aluminide.", "Against the tabulated enthalpies of 26 whole reactions of 12 precursors (halides, carbonyls and RuO₄), for each molecule of precursor, the mean absolute error was 1.57 eV (47% of the mean size) in rev-vdW-DF2, 1.59 (47%) in r²SCAN+rVV10, 1.94 (57%) in optB88-vdW and 1.76 (52%) in RPBE. Every one was too far uphill in every method, so the methods' spread doesn't show this error. VASP repeated three of them in all but RPBE, and was a further 0.05 to 0.36 eV uphill (2% to 13% of the error). In rev-vdW-DF2, 93 differences between them of over 0.3 eV (5.1 on average) were 15% off, and 95% had the right sign. So rev-vdW-DF2 missed our pass mark (0.5 eV and 15%). For 3 that burn two precursors' ligands, the mean absolute error was 5.53 eV (8.9% of the mean size) in rev-vdW-DF2, 4.46 (7.1%) in r²SCAN+rVV10, 5.67 (9.1%) in optB88-vdW and 4.88 (7.8%) in RPBE. So rev-vdW-DF2 missed our pass mark (the same).", "Against 15 barriers of small molecules on Ru, Rh, Ir and NiAl, derived from measurements (three are those of functionals that match molecular beams, one of them RPBE), the mean absolute error was 0.41 eV (46% of the mean size) in rev-vdW-DF2, 0.50 (55%) in r²SCAN+rVV10, 0.35 (39%) in optB88-vdW and 0.16 (18%) in RPBE. On average rev-vdW-DF2 put the 7 from the gas 0.56 eV (77%) too low, the 5 splittings on the surface 0.29 eV (31%) too low and the 3 recombinations 0.28 eV (22%) too high. In rev-vdW-DF2, 29 differences between them of over 0.2 eV (0.87 on average) were 58% off, and 86% had the right sign. So rev-vdW-DF2 missed our pass mark (0.2 eV and 25%, with differences under 50% off and 85% right in sign). RPBE met it. Trends between faces are barely tested. No measured case had a halogen, a precursor or a large ligand, or was on Mo or a silicide.", "Against 9 binding energies of H, O and small molecules on Ru, Rh and Ir, derived from measurements, the mean absolute error was 0.33 eV (29% of the mean size) in rev-vdW-DF2, 0.49 (43%) in r²SCAN+rVV10, 0.33 (29%) in optB88-vdW and 0.29 (25%) in RPBE. In rev-vdW-DF2, all of them were too strong. RPBE's error is mostly that of NH₃ and two alkanes, which it binds too weakly or not at all. In rev-vdW-DF2, 7 differences between them of over 0.2 eV (0.61 on average) were 25% off, and 100% had the right sign. So rev-vdW-DF2 missed our pass mark (0.2 eV and 25%, with differences under 50% off and 85% right in sign). Trends between faces are barely tested. No measured case had a halogen, a precursor or a large ligand, or was on Mo or a compound."], "this_network": {"fragments": 63, "steps": {"with a saddle": 96, "with no saddle on their lowest proposed path": 3}, "layers": 15}, "how_steps_are_given": "Each functional's list is the reaction energy and the barrier (electronic, in eV), and log10 of the rate constant per second at 200, 300 and 400 °C. All are for the bare face, and count from reactants that lie apart, so crowding changes them. A rate is the constant times each reactant's coverage, and a landing's is for one site at its dose's pressure. The bonds and the prefactor are rev-vdW-DF2's, and the prefactor goes with the electronic barrier at 300 °C. The lists of fastest steps rank only scissions, chosen transfers and desorption, and not additions or most other reverse steps, which may be faster.", "cycle": {"simulation": "rev-vdW-DF2's at 400 °C", "outcome": "the cycles deposit an excess of the co-reactant's metal, with solid AlN favoured; the co-reactant by itself, from the clean face, goes on depositing its own metal", "route": "A closed route for one unit of film, which doesn't run at any useful rate. It's pieced together from the commonest steps in any of that simulation's cycles, with a preference for taking up a co-reactant and for ordinary by-products.", "net": {"reaction": "Sc(Me-amd)3(g) + 3 AlH3(N(CH3)3)(g) → Al3Sc(s) + 3 N(CH3)3(g) + 3 CH3CHNCH3(g) + 3 HCN(g) + 6 H2(g)", "electronic energy, and free energy at 200, 300 and 400 °C with each gas at 1 bar, in eV": {"rev-vdW-DF2": [8.2, 0.15, -1.33, -2.82], "r²SCAN+rVV10": [9.02, 0.97, -0.51, -1.99], "optB88-vdW": [8.78, 0.73, -0.76, -2.24], "RPBE": [5.71, -2.34, -3.82, -5.3]}, "agreement": "The functionals agree on the sign at 300 °C, where they differ by up to 3.31 eV, or 206% of its mean size.", "by_other_methods": {"about": "Enthalpy at 298 K, partly from measurement. The gases and the solid's free atoms are in each method, in Gaussians, with rev-vdW-DF2's vibrations. The atoms condense by their elements' measured enthalpies of sublimation (CRC Handbook, 2000), and a compound forms from its elements in rev-vdW-DF2. It has no spin–orbit coupling, whose lowering of a heavy atom would put deposition further downhill. No rate or simulation uses it. Against the tabulated enthalpies of 12 reductions of gaseous halides and oxides by H₂, the mean absolute error was 0.46 eV (20% of the mean size) in ωB97M-V, 0.55 (23%) in ωB97M(2) and 0.35 (15%) in CCSD(T). So ωB97M-V missed our pass mark (0.5 eV and 15%). On the 26 reactions by which the slabs' methods were checked, the mean absolute error was 0.72 eV (21% of the mean size) in ωB97M-V, 0.85 (25%) in ωB97M(2) and 0.32 (9.4%) in CCSD(T). On the 3 that burn ligands, the mean absolute error was 1.68 eV (2.7% of the mean size) in ωB97M-V, 1.68 (2.7%) in ωB97M(2) and 0.32 (2.1%) in CCSD(T) (on the 1 that gave a value). No scored case had Rh or Ir.", "enthalpy_at_25_°C_eV": {"ωB97M-V": 7.65, "ωB97M(2)": 7.52}}}, "doses": [{"dose": "Sc(Me-amd)3", "sum": "Sc(Me-amd)3(g) + 3 Al* → Al3Sc(s) + 3 CH3CHNCH3(g) + 3 HCN(g) + 3/2 H2(g)", "steps": [{"step": "Sc(Me-amd)3(g) → Sc(Me-amd)3*", "rev-vdW-DF2": [-2.61, 0.0, 3.7, 3.6, 3.6], "r²SCAN+rVV10": [-2.73, 0.0, 3.7, 3.6, 3.6], "optB88-vdW": [-2.78, 0.0, 3.7, 3.6, 3.6], "RPBE": [0.24, 0.24, -9.2, -8.5, -8.0]}, {"step": "Sc(Me-amd)3* → Sc(Me-amd)2* + Me-amd*", "rev-vdW-DF2": [-0.33, 0.18, 10.2, 10.6, 10.8], "r²SCAN+rVV10": [-0.36, 0.21, 9.9, 10.3, 10.6], "optB88-vdW": [-0.28, 0.17, 10.3, 10.6, 10.8], "RPBE": [-0.38, 0.14, 10.6, 10.9, 11.1], "bonds_at_the_saddle": "Sc–N 2.79 Å", "log10_prefactor": 12.1}, {"step": "Sc(Me-amd)2* → Sc(CH3NC(CH3)NCH2)(Me-amd)* + H*", "rev-vdW-DF2": [-0.01, 0.93, 5.0, 6.4, 7.4], "r²SCAN+rVV10": [-0.04, 1.0, 4.2, 5.7, 6.8], "optB88-vdW": [0.01, 0.98, 4.3, 5.9, 6.9], "RPBE": [0.13, 1.08, 3.3, 5.0, 6.2], "bonds_at_the_saddle": "C–H 1.79 Å", "log10_prefactor": 14.5}, {"step": "Sc(CH3NC(CH3)NCH2)(Me-amd)* → Sc(Me-amd)* + CH3NC(CH3)NCH2*", "rev-vdW-DF2": [0.49, 0.91, 1.3, 2.9, 4.1], "r²SCAN+rVV10": [0.42, 0.91, 1.2, 2.9, 4.1], "optB88-vdW": [0.55, 0.92, 1.1, 2.8, 4.0], "RPBE": [0.59, 1.4, -3.9, -1.4, 0.4], "bonds_at_the_saddle": "Sc–N 3.19 Å", "log10_prefactor": 10.9}, {"step": "Sc(Me-amd)* → Sc(CH3NC(CH3)NCH2)* + H*", "rev-vdW-DF2": [0.07, 0.98, 3.4, 4.9, 6.0], "r²SCAN+rVV10": [0.07, 1.09, 2.2, 3.9, 5.2], "optB88-vdW": [0.08, 1.01, 3.1, 4.7, 5.8], "RPBE": [0.46, 1.22, 0.9, 2.8, 4.2], "bonds_at_the_saddle": "C–H 1.81 Å", "log10_prefactor": 13.5}, {"step": "Sc(CH3NC(CH3)NCH2)* → Sc* + CH3NC(CH3)NCH2*", "note": "Its lowest proposed path had no saddle. Any further barrier is the height of a pose on that path over the lowest one.", "rev-vdW-DF2": [0.83, 1.09, 0.9, 3.0, 4.4], "r²SCAN+rVV10": [0.89, 1.22, -0.5, 1.8, 3.5], "optB88-vdW": [0.84, 1.09, 0.9, 2.9, 4.4], "RPBE": [1.03, 1.3, -1.4, 1.1, 2.8], "log10_prefactor": 12.5}, {"step": "CH3NC(CH3)NCH2* → CH3CNCH3* + CH2N*", "times": "2", "rev-vdW-DF2": [-0.19, 0.81, 4.0, 5.4, 6.4], "r²SCAN+rVV10": [-0.13, 0.91, 3.0, 4.6, 5.7], "optB88-vdW": [-0.28, 0.73, 4.9, 6.1, 7.0], "RPBE": [-0.06, 1.08, 1.2, 3.1, 4.4], "bonds_at_the_saddle": "N–C 1.89 Å", "log10_prefactor": 12.5}, {"step": "Me-amd* → CH3CNCH3* + CH3N*", "rev-vdW-DF2": [-0.94, 0.32, 9.5, 10.0, 10.4], "r²SCAN+rVV10": [-1.03, 0.29, 9.8, 10.3, 10.7], "optB88-vdW": [-0.98, 0.33, 9.4, 9.9, 10.4], "RPBE": [-1.03, 0.35, 9.2, 9.8, 10.2], "bonds_at_the_saddle": "N–C 1.80 Å", "log10_prefactor": 12.9}, {"step": "CH3N* → CH2N* + H*", "rev-vdW-DF2": [0.66, 0.95, 4.4, 5.9, 7.0], "r²SCAN+rVV10": [0.74, 1.02, 3.7, 5.3, 6.4], "optB88-vdW": [0.65, 0.98, 4.1, 5.6, 6.7], "RPBE": [0.72, 1.02, 3.6, 5.3, 6.4], "bonds_at_the_saddle": "C–H 1.79 Å", "log10_prefactor": 14.2}, {"step": "CH2N* → HCN* + H*", "times": "3", "rev-vdW-DF2": [0.25, 1.0, 3.6, 5.1, 6.3], "r²SCAN+rVV10": [0.11, 1.0, 3.5, 5.1, 6.2], "optB88-vdW": [0.2, 1.02, 3.3, 4.9, 6.1], "RPBE": [0.44, 1.08, 2.7, 4.5, 5.7], "bonds_at_the_saddle": "C–H 1.59 Å", "log10_prefactor": 13.9}, {"step": "CH3CNCH3* + H* → CH3CHNCH3*", "times": "3", "rev-vdW-DF2": [0.04, 0.54, 7.0, 8.1, 8.8], "r²SCAN+rVV10": [0.05, 0.59, 6.5, 7.6, 8.4], "optB88-vdW": [0.05, 0.57, 6.7, 7.8, 8.5], "RPBE": [0.03, 0.56, 6.8, 7.9, 8.6], "bonds_at_the_saddle": "C–H 1.59 Å", "log10_prefactor": 12.8}, {"step": "CH3CHNCH3* → CH3CHNCH3(g)", "times": "3", "rev-vdW-DF2": [1.78, 1.78, -0.1, 3.0, 5.2], "r²SCAN+rVV10": [1.93, 1.93, -1.8, 1.7, 4.1], "optB88-vdW": [1.82, 1.82, -0.6, 2.7, 4.9], "RPBE": [0.61, 0.61, 12.3, 13.1, 13.1], "log10_prefactor": 18.7}, {"step": "HCN* → HCN(g)", "times": "3", "rev-vdW-DF2": [1.74, 1.74, -1.3, 1.8, 4.1], "r²SCAN+rVV10": [1.94, 1.94, -3.4, 0.1, 2.6], "optB88-vdW": [1.8, 1.8, -2.0, 1.3, 3.6], "RPBE": [0.9, 0.9, 7.7, 9.3, 10.4], "log10_prefactor": 17.1}, {"step": "2 H* → H2*", "times": "3/2", "note": "Its top is the highest of several saddles.", "rev-vdW-DF2": [0.59, 1.05, 2.3, 4.3, 5.6], "r²SCAN+rVV10": [0.71, 1.14, 1.3, 3.5, 4.9], "optB88-vdW": [0.6, 1.1, 1.8, 3.8, 5.2], "RPBE": [0.52, 1.03, 2.5, 4.4, 5.8], "bonds_at_the_saddle": "H–H 1.01 Å", "log10_prefactor": 13.5}, {"step": "H2* → H2(g)", "times": "3/2", "rev-vdW-DF2": [0.28, 0.28, 11.8, 12.1, 12.3], "r²SCAN+rVV10": [0.3, 0.3, 11.5, 11.9, 12.2], "optB88-vdW": [0.27, 0.27, 11.9, 12.2, 12.4], "RPBE": [0.09, 0.09, 13.0, 13.1, 13.1], "log10_prefactor": 14.6}, {"step": "Sc* → Sc(s)", "reaction_energy_eV": {"rev-vdW-DF2": -0.43, "r²SCAN+rVV10": -0.4, "optB88-vdW": -0.45, "RPBE": -0.41}}, {"step": "Sc(s) + Al* → ScAl(s)", "reaction_energy_eV": {"rev-vdW-DF2": -1.0, "r²SCAN+rVV10": -1.02, "optB88-vdW": -0.94, "RPBE": -0.97}}, {"step": "ScAl(s) + Al* → ScAl2(s)", "reaction_energy_eV": {"rev-vdW-DF2": -0.59, "r²SCAN+rVV10": -0.7, "optB88-vdW": -0.53, "RPBE": -0.67}}, {"step": "ScAl2(s) + Al* → Al3Sc(s)", "reaction_energy_eV": {"rev-vdW-DF2": -0.48, "r²SCAN+rVV10": -0.39, "optB88-vdW": -0.41, "RPBE": -0.42}}]}, {"dose": "AlH3(N(CH3)3)", "sum": "3 AlH3(N(CH3)3)(g) → 3 Al* + 3 N(CH3)3(g) + 9/2 H2(g)", "steps": [{"step": "AlH3(N(CH3)3)(g) → AlH3(N(CH3)3)*", "times": "3", "rev-vdW-DF2": [-1.5, 0.0, 4.9, 4.9, 4.9], "r²SCAN+rVV10": [-1.63, 0.0, 4.9, 4.9, 4.9], "optB88-vdW": [-1.5, 0.0, 4.9, 4.9, 4.9], "RPBE": [-0.69, 0.0, 4.9, 4.9, 4.9]}, {"step": "AlH3(N(CH3)3)* → AlH2(N(CH3)3)* + H*", "times": "3", "note": "Its lowest proposed path had no saddle. Any further barrier is the height of a pose on that path over the lowest one.", "rev-vdW-DF2": [-0.47, 0.0, 13.0, 13.1, 13.1], "r²SCAN+rVV10": [-0.5, 0.0, 13.0, 13.1, 13.1], "optB88-vdW": [-0.45, 0.0, 13.0, 13.1, 13.1], "RPBE": [-0.44, 0.0, 13.0, 13.1, 13.1], "log10_prefactor": 13.1}, {"step": "AlH2(N(CH3)3)* → AlH(N(CH3)3)* + H*", "times": "3", "rev-vdW-DF2": [-0.03, 0.39, 9.3, 10.0, 10.4], "r²SCAN+rVV10": [-0.12, 0.34, 9.9, 10.5, 10.8], "optB88-vdW": [0.01, 0.45, 8.8, 9.5, 10.0], "RPBE": [0.03, 0.42, 9.1, 9.8, 10.3], "bonds_at_the_saddle": "Al–H 1.98 Å", "log10_prefactor": 13.4}, {"step": "AlH(N(CH3)3)* → AlH* + N(CH3)3*", "times": "3", "rev-vdW-DF2": [0.01, 0.58, 7.8, 8.8, 9.5], "r²SCAN+rVV10": [-0.01, 0.62, 7.4, 8.5, 9.2], "optB88-vdW": [-0.02, 0.54, 8.2, 9.2, 9.8], "RPBE": [0.07, 0.4, 9.7, 10.4, 10.8], "bonds_at_the_saddle": "Al–N 3.19 Å", "log10_prefactor": 13.9}, {"step": "N(CH3)3* → N(CH3)3(g)", "times": "3", "rev-vdW-DF2": [1.02, 1.02, 6.6, 8.2, 9.4], "r²SCAN+rVV10": [1.1, 1.1, 5.8, 7.6, 8.8], "optB88-vdW": [1.09, 1.09, 5.9, 7.6, 8.9], "RPBE": [0.22, 0.22, 13.0, 13.1, 13.1], "log10_prefactor": 17.2}, {"step": "AlH* → Al* + H*", "times": "3", "rev-vdW-DF2": [-0.26, 0.33, 9.8, 10.3, 10.7], "r²SCAN+rVV10": [-0.28, 0.41, 8.9, 9.6, 10.1], "optB88-vdW": [-0.23, 0.36, 9.4, 10.0, 10.5], "RPBE": [-0.19, 0.42, 8.9, 9.6, 10.1], "bonds_at_the_saddle": "Al–H 2.21 Å", "log10_prefactor": 13.2}, {"step": "2 H* → H2*", "times": "9/2", "values": "as above"}, {"step": "H2* → H2(g)", "times": "9/2", "values": "as above"}]}]}, "competing_reactions": {"fastest_steps_of_each_reactant_and_ligand": {"Sc(Me-amd)3*": [{"step": "Sc(Me-amd)3* → Sc(Me-amd)2* + Me-amd*", "values": "as above"}, {"step": "Sc(Me-amd)3* → Sc(CH3NC(CH3)NCH2)(Me-amd)2* + H*", "rev-vdW-DF2": [-0.12, 0.92, 5.3, 6.7, 7.7], "r²SCAN+rVV10": [-0.19, 1.01, 4.3, 5.9, 7.0], "optB88-vdW": [-0.1, 0.97, 4.8, 6.3, 7.3], "RPBE": [0.09, 1.17, 2.7, 4.5, 5.8], "bonds_at_the_saddle": "C–H 1.72 Å", "log10_prefactor": 14.8}, {"step": "Sc(Me-amd)3* + H* → Sc(Me-amd)2* + HMe-amd*", "note": "Its top is the highest of several saddles.", "rev-vdW-DF2": [0.2, 1.28, 0.1, 2.4, 4.1], "r²SCAN+rVV10": [0.21, 1.37, -0.9, 1.6, 3.4], "optB88-vdW": [0.32, 1.36, -0.7, 1.8, 3.6], "RPBE": [-0.02, 1.25, 0.4, 2.7, 4.3], "bonds_at_the_saddle": "Sc–N 2.49 Å, N–H 1.25 Å", "log10_prefactor": 13.7}, {"step": "Sc(Me-amd)3* → Sc(Me-amd)3(g)", "rev-vdW-DF2": [2.61, 2.61, -4.5, 0.2, 3.4], "r²SCAN+rVV10": [2.73, 2.73, -5.7, -0.8, 2.6], "optB88-vdW": [2.78, 2.78, -6.3, -1.3, 2.1], "RPBE": [-0.24, 0.0, 13.0, 13.1, 13.1], "log10_prefactor": 23.1}], "AlH3(N(CH3)3)*": [{"step": "AlH3(N(CH3)3)* → AlH2(N(CH3)3)* + H*", "values": "as above"}, {"step": "AlH3(N(CH3)3)* → AlH3* + N(CH3)3*", "rev-vdW-DF2": [-0.04, 0.65, 7.0, 8.2, 9.0], "r²SCAN+rVV10": [-0.02, 0.76, 5.9, 7.2, 8.2], "optB88-vdW": [-0.02, 0.63, 7.3, 8.4, 9.2], "RPBE": [0.14, 0.52, 8.5, 9.4, 10.0], "bonds_at_the_saddle": "Al–N 3.50 Å", "log10_prefactor": 13.9}, {"step": "AlH3(N(CH3)3)* → AlH3(N(CH3)3)(g)", "rev-vdW-DF2": [1.5, 1.5, 1.8, 4.4, 6.2], "r²SCAN+rVV10": [1.63, 1.63, 0.4, 3.3, 5.3], "optB88-vdW": [1.5, 1.5, 1.8, 4.4, 6.2], "RPBE": [0.69, 0.69, 10.4, 11.5, 12.2], "log10_prefactor": 17.6}], "Me-amd*": [{"step": "Me-amd* → CH3CNCH3* + CH3N*", "values": "as above"}, {"step": "Me-amd* → CH3NC(CH3)NCH2* + H*", "rev-vdW-DF2": [-0.08, 1.02, 3.5, 5.1, 6.3], "r²SCAN+rVV10": [-0.15, 1.08, 2.8, 4.6, 5.8], "optB88-vdW": [-0.05, 1.05, 3.2, 4.8, 6.0], "RPBE": [-0.25, 1.16, 2.0, 3.9, 5.2], "bonds_at_the_saddle": "C–H 1.93 Å", "log10_prefactor": 14.1}], "N(CH3)3*": [{"step": "N(CH3)3* → N(CH3)3(g)", "values": "as above"}, {"step": "N(CH3)3* → CH3N(CH2)CH3* + H*", "rev-vdW-DF2": [-0.01, 1.23, 1.7, 3.7, 5.1], "r²SCAN+rVV10": [-0.04, 1.33, 0.7, 2.8, 4.4], "optB88-vdW": [0.0, 1.29, 1.1, 3.2, 4.7], "RPBE": [0.23, 1.42, -0.2, 2.1, 3.7], "bonds_at_the_saddle": "C–H 1.65 Å", "log10_prefactor": 14.6}]}, "the_precursor_alone": {"about": "One dose and purge of the precursor on the clean face at 400 °C, in rev-vdW-DF2's simulation.", "gases_given_off_less_taken_up_per_nm2": {"H2(g)": 10, "Sc(Me-amd)3(g)": -0.87, "CH3CHNCH3(g)": 0.34, "HCN(g)": 0.072, "CH3NCCH2(g)": 0.07, "C2H2(g)": 0.026, "C2H4(g)": 0.012}, "left_on_each_nm2": {"N*": 4.7, "C2*": 4.2, "C*": 0.7, "Al*": 0.12}, "one_of_its_routes": "2 Al3Sc(s) + Sc(Me-amd)3(g) → 3 ScAl2(s) + 3 CH3CHNCH3(g) + 3 H2(g) + 3/2 C2* + 3 N*", "steps": [{"step": "Sc(Me-amd)3(g) → Sc(Me-amd)3*", "values": "as above"}, {"step": "Sc(Me-amd)3* → Sc(Me-amd)2* + Me-amd*", "values": "as above"}, {"step": "Sc(Me-amd)2* → Sc(CH3NC(CH3)NCH2)(Me-amd)* + H*", "values": "as above"}, {"step": "Sc(CH3NC(CH3)NCH2)(Me-amd)* → Sc(Me-amd)* + CH3NC(CH3)NCH2*", "values": "as above"}, {"step": "Sc(Me-amd)* → Sc(CH3NC(CH3)NCH2)* + H*", "values": "as above"}, {"step": "Sc(CH3NC(CH3)NCH2)* → Sc* + CH3NC(CH3)NCH2*", "values": "as above"}, {"step": "CH3NC(CH3)NCH2* → CH3CNCH3* + CH2N*", "times": "2", "values": "as above"}, {"step": "Me-amd* → CH3CNCH3* + CH3N*", "values": "as above"}, {"step": "CH3N* → CH2N* + H*", "values": "as above"}, {"step": "CH2N* → HCN* + H*", "times": "3", "values": "as above"}, {"step": "HCN* → CH* + N*", "times": "3", "rev-vdW-DF2": [-0.53, 0.59, 7.3, 8.4, 9.1], "r²SCAN+rVV10": [-0.58, 0.62, 7.1, 8.2, 9.0], "optB88-vdW": [-0.65, 0.53, 8.0, 9.0, 9.6], "RPBE": [-0.47, 0.72, 6.0, 7.3, 8.2], "bonds_at_the_saddle": "C–N 2.14 Å", "log10_prefactor": 13.6}, {"step": "2 CH* → C2H2*", "times": "3/2", "rev-vdW-DF2": [-0.45, 0.61, 6.1, 7.3, 8.1], "r²SCAN+rVV10": [-0.24, 0.81, 3.9, 5.5, 6.5], "optB88-vdW": [-0.34, 0.67, 5.4, 6.7, 7.6], "RPBE": [-0.64, 0.54, 6.8, 7.9, 8.6], "bonds_at_the_saddle": "C–C 2.39 Å", "log10_prefactor": 12.6}, {"step": "C2H2* → CHC* + H*", "times": "3/2", "rev-vdW-DF2": [0.38, 1.45, -0.4, 2.0, 3.7], "r²SCAN+rVV10": [0.25, 1.52, -1.2, 1.4, 3.2], "optB88-vdW": [0.35, 1.47, -0.7, 1.8, 3.5], "RPBE": [0.59, 1.52, -1.3, 1.3, 3.1], "bonds_at_the_saddle": "C–H 1.57 Å", "log10_prefactor": 14.7}, {"step": "CHC* → C2* + H*", "times": "3/2", "rev-vdW-DF2": [-0.21, 0.88, 5.0, 6.4, 7.5], "r²SCAN+rVV10": [-0.19, 1.01, 3.7, 5.4, 6.5], "optB88-vdW": [-0.26, 0.89, 4.9, 6.4, 7.4], "RPBE": [-0.07, 0.99, 3.9, 5.5, 6.7], "bonds_at_the_saddle": "C–H 1.58 Å", "log10_prefactor": 14.2}, {"step": "CH3CNCH3* + H* → CH3CHNCH3*", "times": "3", "values": "as above"}, {"step": "CH3CHNCH3* → CH3CHNCH3(g)", "times": "3", "values": "as above"}, {"step": "2 H* → H2*", "times": "3", "values": "as above"}, {"step": "H2* → H2(g)", "times": "3", "values": "as above"}, {"step": "Sc* → Sc(s)", "values": "as above"}, {"step": "Al3Sc(s) → ScAl2(s) + Al*", "times": "2", "reaction_energy_eV": {"rev-vdW-DF2": 0.48, "r²SCAN+rVV10": 0.39, "optB88-vdW": 0.41, "RPBE": 0.42}}, {"step": "1/2 Sc(s) + Al* → 1/2 ScAl2(s)", "times": "2", "reaction_energy_eV": {"rev-vdW-DF2": -0.8, "r²SCAN+rVV10": -0.86, "optB88-vdW": -0.74, "RPBE": -0.82}}]}, "by_thermodynamics": {"about": "Each reactant's most favourable overall reaction by itself or with the film, whatever its rate, among the calculated solids and this network's gases, by rev-vdW-DF2's free energy at 300 °C.", "Sc(Me-amd)3": {"reaction": "16/3 Al3Sc(s) + Sc(Me-amd)3(g) → 4 Al4C3(s) + 1/3 ScH2(s) + 6 ScN(s) + 79/6 H2(g)", "electronic energy, and free energy at 200, 300 and 400 °C with each gas at 1 bar, in eV": {"rev-vdW-DF2": [-13.8, -22.53, -23.66, -24.84], "r²SCAN+rVV10": [-15.39, -24.12, -25.25, -26.43], "optB88-vdW": [-16.66, -25.39, -26.52, -27.7], "RPBE": [-6.73, -15.46, -16.6, -17.77]}, "agreement": "The functionals agree on the sign at 300 °C, where they differ by up to 9.92 eV, or 43% of its mean size."}, "AlH3(N(CH3)3)": {"reaction": "Al3Sc(s) + AlH3(N(CH3)3)(g) → Al4C3(s) + ScN(s) + 6 H2(g)", "electronic energy, and free energy at 200, 300 and 400 °C with each gas at 1 bar, in eV": {"rev-vdW-DF2": [-2.34, -5.94, -6.46, -7.01], "r²SCAN+rVV10": [-2.58, -6.18, -6.71, -7.25], "optB88-vdW": [-2.86, -6.46, -6.99, -7.53], "RPBE": [-0.95, -4.55, -5.07, -5.62]}, "agreement": "The functionals agree on the sign at 300 °C, where they differ by up to 1.92 eV, or 30% of its mean size."}}, "decomposition_in_the_gas": {"method": "Single points in Gaussian bases in our DFT code, on PBE0-D3(BJ) structures, for the single steps that a search with the learned potential OrbMol-v2 found likeliest. Saddles have transition-state theory's rates, and bonds that break without one a ceiling, from rejoining at every collision. The rates are for 10 Pa of the vapour in 100 Pa of N2, and are forward ones alone, so less is lost where the products rejoin. Surfaces, chains and routes of several steps aren't counted, and can be far faster. Against 5 measured rates of silanes' and aluminium alkyls' eliminations at high pressure, the rates were off by a mean factor of 18.1 in ωB97M-V, 19.8 in PBE0-D3(BJ) and 86.0 in r²SCAN-D4. As free-energy barriers, in ωB97M-V, 8 differences between them of over 0.2 eV (0.68 on average) were 29% off, and 100% had the right sign. So ωB97M-V missed our pass mark (tenfold, with differences under 50% off and 85% right in sign). No transition metal's rate was checked, nor the slowing at low pressure. These rates aren't in the simulation.", "Sc(Me-amd)3": {"fastest_at_400_°C": "Sc(Me-amd)3 → Sc(CH3NC(CH2)NCH3)(Me-amd) + HMe-amd", "log10 of a ceiling on the calculated channels' forward rate per second at 200, 300 and 400 °C": {"ωB97M-V": [-11.9, -6.5, -2.8], "PBE0-D3(BJ)": [-10.9, -5.7, -2.0], "r²SCAN-D4": [-10.8, -5.7, -2.0], "ωB97M(2)": [-12.3, -6.8, -3.0]}}, "AlH3(N(CH3)3)": {"fastest_at_400_°C": "AlH3(N(CH3)3) → AlH3 + N(CH3)3", "log10 of a ceiling on the calculated channels' forward rate per second at 200, 300 and 400 °C": {"ωB97M-V": [2.3, 4.2, 5.3], "PBE0-D3(BJ)": [2.3, 4.2, 5.3], "r²SCAN-D4": [2.0, 4.1, 5.2], "ωB97M(2)": [2.2, 4.2, 5.3], "CCSD(T)": [2.1, 4.1, 5.3]}}}}, "simulated_growth": {"about": "Simulated every 25 °C. Growth is the metal's atoms a nm² in the last cycle, and counts from 0.15. It's unlimited, as in chemical vapour deposition, if it's over 30 or if a dose of the precursor by itself still deposits over a quarter as much after 200 to 1,900 s of it, on the shared steps, which lack any traps or routes that this cycle's add. That deposit may then still be changing, by tenfold or more. What one reactant deposits otherwise is named at about that share, and etching is a net loss of the metal. Such rates assume an endless supply of gas. Self-limited growth needn't be saturated, since the cycle may clear the residues that stop a reactant by itself. A window is where growth is self-limited, the metal's share of the deposit is within 9 at.% of the film's, the precursor doesn't go on depositing with its residues, and no foreign solid is named. One is named only if it's favoured at the end of every dose (in unlimited growth, of the precursor's), among the elements and the incomplete set of compounds, nearly all binary, that were calculated. The face also has to hold over one atom a nm² of each of its foreign elements, even if only in whole ligands, so a solid may be favoured within a window too. Of several, the one that gains most for each of its atoms is named, though another may be more stable. Where the cycles swing, and no solid passes that test in all of them, one that passes it in over half of them is named. All four functionals put every checked deposition from a halide, a carbonyl or RuO4 too far uphill, by about half of its enthalpy's mean size, so a lack of growth, or etching, may be false even where they agree.", "doubt": "As the precursor lands, a ligand already lets go of much of its hold on the metal, so its binding includes that, and its first barriers aren't those of the whole molecule. Whether a search finds such a form is partly chance, and can make similar precursors' binding differ by over 2 eV. The precursor's carbon has no sink in the model's main runs, so any that stays shuts the face, and limits the growth by assumption. A lack of deposition by the precursor alone, or a window's upper end, is therefore no sign that it's stable. In the other limit, if its carbon can also become graphite with no barrier, which may be too easy, the precursor alone first goes on depositing at 625 °C in rev-vdW-DF2. Only bare C atoms and chains become graphite, so any other fragments can jam the face, and delay that by over 100 K. At 400 °C in rev-vdW-DF2 the cycles don't settle, but swing, and their mean is given. Such swings need the model's uniform layer, and may not be real. Near or below the simulated amounts of CN* and N*, DFT's layers rebuild the face or react, so their saturation is unsure, and a real face may go on reacting.", "rev-vdW-DF2": {"outcomes": {"50 to 125 °C": "the cycles deposit an excess of the co-reactant's metal, with solid AlN favoured; the co-reactant by itself, from the clean face, goes on depositing its own metal", "150 to 250 °C": "no growth of Al3Sc, with solid AlN favoured; the co-reactant by itself, from the clean face, goes on depositing its own metal", "275 to 300 °C": "no growth of Al3Sc, with solid AlN favoured", "325 to 350 °C": "no growth of Al3Sc, with solid AlN favoured; the co-reactant by itself, from the clean face, goes on depositing its own metal", "375 to 400 °C": "the cycles deposit an excess of the co-reactant's metal, with solid AlN favoured; the co-reactant by itself, from the clean face, goes on depositing its own metal", "425 to 650 °C": "the cycles deposit an excess of the co-reactant's metal, off the film's composition, with solid AlN favoured; the co-reactant by itself, from the clean face, goes on depositing its own metal"}, "°C": [100, 150, 200, 250, 300, 350, 400], "Sc in a cycle": [0.013, 0.0056, 0, 0, 0, 0, 0], "Al in a cycle": [210000, 0, 0, 0, 0.017, 0, 420], "Sc from the precursor alone, with no sink for its carbon": [0, 0.0089, 0, 0, 0, 0, 0], "Sc from the precursor alone, if its residues can form solids, and its carbon graphite, with no barrier": [0, 0.027, 0, 0, 0, 0, 0], "atoms from AlH3(N(CH3)3) alone, in one dose after a long exposure of the clean face": [230000, 2000000, 9000000, 8400000, 0, 99, 6300], "still_changing_in_the_last_cycle": "125 °C", "earlier_cycles_that_did_grow_where_the_last_doesn't,_if_ten_or_more": {"150 °C": 20}, "where_the_layer_swings_from_cycle_to_cycle_so_that_the_last_ones'_mean_is_given": "400 to 450 °C", "C left in broken ligands by its first dose": [7.1, 6.7, 7.8, 9.0, 9.0, 9.0, 9.0], "at_350_°C_where_the_cycles_give_no_growth": {"left_on_each_nm2": {"N*": 16, "Al*": 14, "C2*": 6.2, "C*": 1.0}, "most_limiting_step": "None was found within a few cycles, but making AlH3(N(CH3)3)* → AlH3* + N(CH3)3* ten times faster both ways helps later. Over the last 20 of 200 more cycles the mean growth is 0.00072 with that haste, and 0.00022 without. No other step was followed so long."}}, "r²SCAN+rVV10": {"outcomes": {"50 to 150 °C": "the cycles deposit an excess of the co-reactant's metal, with solid AlN favoured; the co-reactant by itself, from the clean face, goes on depositing its own metal", "175 to 425 °C": "no growth of Al3Sc, with solid AlN favoured; the co-reactant by itself, from the clean face, goes on depositing its own metal", "450 to 500 °C": "the cycles deposit an excess of the co-reactant's metal, with solid AlN favoured; the co-reactant by itself, from the clean face, goes on depositing its own metal", "525 to 650 °C": "the cycles deposit an excess of the co-reactant's metal, off the film's composition, with solid AlN favoured; the co-reactant by itself, from the clean face, goes on depositing its own metal"}, "°C": [100, 150, 200, 250, 300, 350, 400], "Sc in a cycle": [0, 0.018, 0, 0, 0, 0, 0], "Al in a cycle": [60000, 630000, 0, 0, 0, 0.0065, 0], "Sc from the precursor alone, with no sink for its carbon": [0, 0, 0.011, 0, 0, 0, 0], "Sc from the precursor alone, if its residues can form solids, and its carbon graphite, with no barrier": [0, 0, 0.01, 0, 0, 0, 0], "atoms from AlH3(N(CH3)3) alone, in one dose after a long exposure of the clean face": [64000, 690000, 4200000, 12000000, 29, 13, 27], "still_changing_in_the_last_cycle": "175 and 350 °C", "earlier_cycles_that_did_grow_where_the_last_doesn't,_if_ten_or_more": {"175 °C": 24, "200 °C": 10}, "where_the_layer_swings_from_cycle_to_cycle_so_that_the_last_ones'_mean_is_given": "450 to 500 °C", "C left in broken ligands by its first dose": [7.2, 7.1, 6.7, 8.6, 8.8, 8.7, 8.7], "at_400_°C_where_the_cycles_give_no_growth": {"left_on_each_nm2": {"N*": 16, "Al*": 14, "C2*": 4.8, "C*": 3.1}}}, "optB88-vdW": {"outcomes": {"50 to 125 °C": "the cycles deposit an excess of the co-reactant's metal, with solid AlN favoured; the co-reactant by itself, from the clean face, goes on depositing its own metal", "150 to 225 °C": "no growth of Al3Sc, with solid AlN favoured; the co-reactant by itself, from the clean face, goes on depositing its own metal", "250 to 350 °C": "no growth of Al3Sc, with solid AlN favoured", "375 to 400 °C": "no growth of Al3Sc, with solid AlN favoured; the co-reactant by itself, from the clean face, goes on depositing its own metal", "425 to 475 °C": "the cycles deposit an excess of the co-reactant's metal, with solid AlN favoured; the co-reactant by itself, from the clean face, goes on depositing its own metal", "500 to 650 °C": "the cycles deposit an excess of the co-reactant's metal, off the film's composition, with solid AlN favoured; the co-reactant by itself, from the clean face, goes on depositing its own metal"}, "°C": [100, 150, 200, 250, 300, 350, 400], "Sc in a cycle": [0, 0, 0, 0, 0, 0, 0], "Al in a cycle": [28000, 0, 0, 0, 0, 0, 0], "Sc from the precursor alone, with no sink for its carbon": [0, 0.0079, 0, 0, 0, 0, 0], "Sc from the precursor alone, if its residues can form solids, and its carbon graphite, with no barrier": [0, 0.019, 0, 0, 0, 0, 0], "atoms from AlH3(N(CH3)3) alone, in one dose after a long exposure of the clean face": [29000, 300000, 1800000, 0, 0, 0, 11], "still_changing_in_the_last_cycle": "450 °C", "earlier_cycles_that_did_grow_where_the_last_doesn't,_if_ten_or_more": {"150 °C": 18}, "where_the_layer_swings_from_cycle_to_cycle_so_that_the_last_ones'_mean_is_given": "475 to 500 °C", "C left in broken ligands by its first dose": [7.0, 6.8, 7.8, 9.2, 9.0, 9.0, 9.0], "at_400_°C_where_the_cycles_give_no_growth": {"left_on_each_nm2": {"N*": 16, "Al*": 14, "C2*": 6.0, "C*": 1.4}, "most_limiting_step": "None was found within a few cycles, but making HCN* → HCN(g) ten times faster both ways helps later. Over the last 20 of 200 more cycles the mean growth is 0.0035 with that haste, and 0.00024 without. No other step was followed so long."}}, "RPBE": {"outcomes": {"50 to 650 °C": "the cycles deposit an excess of the co-reactant's metal; the co-reactant by itself, from the clean face, goes on depositing its own metal"}, "°C": [100, 150, 200, 250, 300, 350, 400], "Sc in a cycle": [0, 0, 0, 0, 0, 0, 0], "Al in a cycle": [19000, 180000, 1100000, 3800000, 7800000, 9500000, 9100000], "Sc from the precursor alone, with no sink for its carbon": [0, 0, 0, 0, 0, 0, 0], "Sc from the precursor alone, if its residues can form solids, and its carbon graphite, with no barrier": [0, 0, 0, 0, 0, 0, 0], "atoms from AlH3(N(CH3)3) alone, in one dose after a long exposure of the clean face": [19000, 180000, 1100000, 3800000, 7800000, 9500000, 9100000], "C left in broken ligands by its first dose": [0, 0, 0, 0, 0, 0, 0]}, "rev-vdW-DF2, if every adsorbate crowds every other": {"50 to 650 °C": "the cycles deposit an excess of the co-reactant's metal, with solid AlN favoured; the co-reactant by itself, from the clean face, goes on depositing its own metal"}}, "one_simulated_cycle": {"about": "The mean of the last 34 of the 100 cycles, which swing, of rev-vdW-DF2's simulation at 400 °C, on each nm². Only the largest amounts are given.", "doses": [{"dose": "Sc(Me-amd)3", "gases_given_off_less_taken_up": {"H2(g)": 0.046, "HCN(g)": 0.017}, "left_after_its_purge": {"N*": 16, "Al*": 14, "C2*": 6.1, "C*": 1.2}, "change_in_solids": {}}, {"dose": "AlH3(N(CH3)3)", "gases_given_off_less_taken_up": {"H2(g)": 620, "AlH3(N(CH3)3)(g)": -420, "N(CH3)3(g)": 420, "AlH3(g)": 0.0083, "C2H2(g)": 0.0064, "HCN(g)": 0.0064}, "left_after_its_purge": {"N*": 16, "Al*": 14, "C2*": 6.0, "C*": 1.2}, "change_in_solids": {"Al(s)": 420}}]}, "simulated_window_up_to_400_°C": {"rev-vdW-DF2": "none", "r²SCAN+rVV10": "none", "optB88-vdW": "none", "RPBE": "none", "agreement": "No functional has one.", "rev-vdW-DF2, if every adsorbate crowds every other": "none"}}